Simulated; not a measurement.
{"formula": "TaCo", "space_group": "P6_3/mmc", "property": "Bader charges", "method": {"name": "r²SCAN, with Bader's analysis of the density", "program": "our DFT code", "known_error": "In our tests on over 100 crystals, our DFT code's and VASP's mean charges of an element differed by 0.01 e in the median, and by about 0.3 e at most, in perchlorates, where our DFT code's match a calculation with all the electrons."}, "notes": ["Sites are numbered by element in the order of the structure's list, and are given only where an element's atoms differ by 0.05 e or more.", "A Bader charge is not an oxidation state: in a salt it's usually smaller, and in an alloy it also counts how the atoms share the space.", "Our own script averages the atoms' charges, and gives any maximum of the density on a bond between two like atoms of a non-metal or metalloid to those atoms.", "Electrons between the atoms, as in an electride, count as an atom's unless the density has a maximum there.", "The values leave out spin–orbit coupling.", "The remaining notes are on the crystal's structure and ground state.", "r²SCAN puts the magnetic metals Cr, Fe and Co too low in energy beside many of their compounds, so one that has been made can seem unstable, most of all where that element is among its competing phases."], "caution": "The crystal's structure or ground state is in some doubt; see the notes after the results.", "values": {"mean_charges_e": {"Ta": 0.8, "Co": -0.8}, "charges_of_unlike_sites_e": {"Ta1": 0.6, "Ta2": 0.9}, "mean_basin_volumes_Å3": {"Ta": 14.7, "Co": 13.1}}, "structure": {"cell": {"a": 4.98, "c": 7.759}, "sites": [["Ta", "2a", 0, 0, 0], ["Ta", "4f", "1/3", "2/3", 0.0673], ["Co", "6h", 0.8227, 0.6454, 0.25]], "relaxed_in": "r²SCAN", "starting_structure": "a calculated one from the Open Quantum Materials Database"}, "ground_state": {"method": "r²SCAN", "program": "our DFT code", "energy_above_hull_meV_per_atom": 95, "magnetic_order": "ferromagnetic", "kind_of_order_is_decided_in_this_method": false}, "notes_on_the_results": {"notes": ["The remaining notes are on the crystal's structure and ground state.", "The crystal lies 95 meV per atom above another structure of this formula, one built by analogy with a form of TaIr, in space group Pm-3m.", "The magnetic order is undecided, since the lowest states are too close to rank with confidence. DFT often gives a metal weak moments that the real one lacks, so this one's may not be real."]}, "run_times": {"this_property": ["Our DFT code, r²SCAN single point with Bader charges (12 atoms, 700 k-points, spin-polarised): 42 s on 16 vCPUs (Intel Xeon)."]}}